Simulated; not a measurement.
{"formula": "YAg2BiS4", "space_group": "P2/m", "property": "refractive index and optical absorption", "method": {"name": "r²SCAN by independent particles, moved to HSE06's gap, without excitons, local fields, phonons or spin–orbit coupling", "program": "dft", "known_error": "In our tests on 54 crystals with direct gaps over 1.2 eV, it missed the refractive index measured below the gap by 3% on average, while Abbe numbers were about a quarter too high, and absorption near the edge was often only half the measured."}, "notes": ["If p, d or f levels of Bi form a band edge, spin–orbit coupling mixes them, which can brighten a weak or forbidden transition, though not one that parity forbids, and can shrink the spread between polarisations.", "The onsets share the error of HSE06's gap. In our tests on 56 compounds of Tl, Pb or Bi, HSE06 without spin–orbit coupling missed the measured gap by 0.5 eV on average, and was usually too wide.", "Coordinates of k are in the reciprocal axes of the conventional cell.", "The remaining notes are on the crystal's structure and ground state.", "r²SCAN puts Cu's and Ag's filled d levels too high, so such a compound's gap is typically 0.6 to 1.1 eV too narrow, and can close.", "With spin–orbit coupling a gap in r²SCAN is usually too narrow, so it needn't be nearer the real one than the gap without."], "caution": "Some of these results are doubtful; see the notes after them.", "values": {"refractive_index_at_long_wavelengths": 3.11, "electronic_permittivity": 9.65, "refractive_index_at_589_nm": 3.62, "refractive_index_at_589_nm_by_polarisation": {"nearly perpendicular to the bc plane": 3.4, "along b": 3.7, "at 8° from c": 3.75}, "birefringence_at_long_wavelengths": 0.205, "birefringence_at_589_nm": 0.346, "abbe_number": null, "onset_of_direct_absorption_at_1_per_μm_eV": 2.35, "onset_above_band_gap_eV": 1.01, "onset_of_direct_absorption_at_10_per_μm_eV": 2.7, "direct_absorption_at_589_nm_per_μm": 0.16, "efficiency_of_an_ideal_solar_cell_0.5_μm_thick_by_direct_absorption_percent": 8.7}, "structure": {"cell": {"a": 6.665, "b": 4.013, "c": 6.997, "beta": 110.72}, "sites": [["Ag", "1a", 0, 0, 0], ["Ag", "1f", 0, 0.5, 0.5], ["Y", "1e", 0.5, 0.5, 0], ["Bi", "1g", 0.5, 0, 0.5], ["S", "2m", 0.2561, 0, 0.756], ["S", "2n", 0.2485, 0.5, 0.2413]], "relaxed_in": "r²SCAN", "starting_structure": "a calculated one from the Alexandria database"}, "ground_state": {"method": "r²SCAN", "program": "dft", "energy_above_hull_meV_per_atom": 26, "magnetic_order": "none"}, "notes_on_the_results": {"notes": ["Every transition is moved up by 0.48 eV, which makes the least direct gap 2.08 eV, as in HSE06. The band gap in HSE06 is 1.34 eV, and without phonons nothing is absorbed between the two.", "The transition across r²SCAN's least direct gap, at the zone-boundary point k = (0, 0, 0.5), is weak: its Kane energy 2|p|²/m is 0.76 eV, as a mean over polarisations. The first transition at that point whose mean Kane energy is 1 eV or more lies 0.56 eV higher.", "Some polarisation reaches 1 per μm at 2.18 eV, and at 2.41 eV all of them do, a spread of 0.23 eV. The first polarisation lies at 24° from c and the last nearly perpendicular to the bc plane, 63° apart.", "Up to 9 eV, the mean ε₂, smoothed, has peaks of 17 at 3.6 eV and 8.9 at 6.3 eV.", "Light of 589 nm lies above the direct gap, so the index there is the real part of a complex one, which we haven't tested and which can change fast with the wavelength. The mean index rises by 0.6779 from 656 to 486 nm, for an Abbe number of 3.9, which doesn't count, since the crystal absorbs at or near those wavelengths.", "Sunlight (AM1.5G) offers 35.0 mA/cm² above the band gap of 1.34 eV, of which a film 500 nm thick on a mirror, with no reflection at its front, absorbs 9.4 by direct transitions. With only the radiative loss of a perfect absorber with that gap, a film's efficiency would be 8.7%. With so indirect a gap a real film also absorbs with a phonon's help, as silicon does, and could be far more efficient.", "Spin–orbit coupling, which is left out, narrows the least direct gap by 0.28 eV, and may move the onsets by as much. The absorption at 589 nm could then be much stronger. A solar cell's efficiency could be far from this one."]}, "run_times": {"this_property": ["HSE06 single point with band energies (8 atoms, 96 k-points, bands at 7 k-points): 25 s on 16 vCPUs (AMD EPYC).", "r²SCAN single point with independent-particle optics, 2 runs (8 atoms, 96 k-points): 12 s (1 k-point for the optics, 19 empty bands) and 4.3 min (39 empty bands) on 4 vCPUs (AMD EPYC).", "Together these used 25 vCPU-minutes."]}}